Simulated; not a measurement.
{"formula": "Ti2Mo6Al", "space_group": "C2/m", "property": "orbital make-up of the electronic states", "method": {"name": "r²SCAN, with Löwdin's projections of the states", "program": "our DFT code", "known_error": "In our tests on 61 crystals, our DFT code and VASP agreed within 0.05 eV on a centre and 1 point on a share nine times in ten, but another choice of orbitals often changes a share by 10 to 60% of itself, and typically moves a centre by 0.1 eV, or by 0.3 for an early metal's d and 0.7 for a metal's p."}, "notes": ["Our DFT code projects the states on free atoms' orbitals, made orthogonal by Löwdin's method, and our own script averages over energy, so counts and shares are approximate.", "A shell's centre is the mean energy of the middle 80% of its filled states, over all its element's atoms, and its marks are the means around their 10% and 90% points. Its count includes its share of the bonds, so a formally empty shell has one too.", "Energies are from the Fermi level, and states are counted down to −17 eV. A shell may have gaps between its marks, so its centre is a mean and needn't be a level. Weight in a distant band can pull a mark far out, and the centre too.", "Densities of states are of both spins, and are converged to about 5%, except beside narrow peaks and in dips. Those at the Fermi level are averaged over about 0.1 eV, so beside a steep edge they take in its tail.", "The rest of the states lies in shells that aren't named, such as most elements' outer s, or in no orbital, as between the atoms. Most metals' empty p shells aren't projected on, so their neighbours' counts and shares take in part of that weight."], "structure": {"cell": {"a": 13.148, "b": 4.431, "c": 5.194, "beta": 111.71}, "sites": [["Ti", "4i", 0.1155, 0, 0.5703], ["Mo", "4i", 0.2249, 0, 0.1264], ["Mo", "4i", 0.3358, 0, 0.6766], ["Mo", "4i", 0.4487, 0, 0.2372], ["Al", "2a", 0, 0, 0]], "relaxed_in": "r²SCAN", "starting_structure": "a calculated one from the Alexandria database"}, "values": {"filled_shells": {"Ti 3d": {"electrons_per_atom": 2.8, "centre_eV": -1.75, "lower_mark_eV": -3.8, "upper_mark_eV": -0.3}, "Mo 4d": {"electrons_per_atom": 5.3, "centre_eV": -2.39, "lower_mark_eV": -4.1, "upper_mark_eV": -0.7}, "Al 3p": {"electrons_per_atom": 2.3, "centre_eV": -2.96, "lower_mark_eV": -4.8, "upper_mark_eV": -0.7}}, "states_at_the_fermi_level_per_eV_per_atom": 0.68, "mean_states_per_eV_per_atom_in_ranges_from_the_fermi_level": {"−1.5 to 0 eV": 0.96, "−0.3 to 0 eV": 0.73, "0 to 0.3 eV": 0.82, "0 to 1.5 eV": 0.65}, "shares_at_the_fermi_level_percent": {"Mo 4d": 56, "Ti 3d": 29, "Al 3p": 5, "the rest": 11}, "states_at_the_fermi_level_per_eV_per_atom_of_its_element": {"Ti 3d": 0.87, "Mo 4d": 0.57, "Al 3p": 0.28}}, "ground_state": {"method": "r²SCAN", "program": "our DFT code", "energy_above_hull_meV_per_atom": 85, "magnetic_order": "none"}, "notes_on_the_results": {"notes": ["Within 1.5 eV of the Fermi level the density of states, per eV and atom and averaged over about 0.1 eV, is highest (1.15) at −1.10 eV. Within 1.5 eV of the Fermi level it is lowest (0.48) at +1.00 eV."]}, "run_times": {"this_property": ["Our DFT code, r²SCAN single point with density of states (9 atoms, 648 k-points, 3,584-point k-mesh for the density of states): 62 s on 16 vCPUs (Intel Xeon)."]}}